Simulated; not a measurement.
{"formula": "TaW2", "space_group": "C2/m", "property": "electric field gradients and quadrupole couplings", "method": {"name": "r²SCAN", "program": "dft", "known_error": "In our tests on 74 crystals, 83 quadrupole couplings of various elements lay typically 10% from the measured ones, and within 25% four times in five, though small ones can be far off."}, "notes": ["The gradients are for atoms at rest. Vzz is the tensor's principal value of largest size. A coupling is the size of eQVzz/h, for the isotope's tabulated quadrupole moment Q (Stone, IAEA, INDC(NDS)-0833, 2021). A site's number counts its element's sites in the structure's order.", "Spin–orbit coupling is left out, which can move the gradients at and beside Ta and W. In our tests it moved some heavy elements' by next to nothing, and Bi's in Bi₂Se₃ by over half.", "We haven't compared a gradient at W1 and W2 with measurement, so the known error doesn't cover it."], "caution": "Some of these results are doubtful; see the notes after them.", "values": {"sites": {"Ta": {"Vzz_1e21_V_per_m2": 5.23, "asymmetry": 0.08, "Vzz_axis": "at 40° to its shortest bond (to W)", "isotope": "181Ta", "quadrupole_coupling_size_MHz": 401, "highest_NQR_line_MHz": 85.8}, "W1": {"Vzz_1e21_V_per_m2": -5.01, "asymmetry": 0.13}, "W2": {"Vzz_1e21_V_per_m2": 1.35, "asymmetry": 0.92}}}, "structure": {"cell": {"a": 10.163, "b": 3.196, "c": 6.43, "beta": 108.78}, "sites": [["Ta", "4i", 0.1644, 0, 0.0854], ["W", "4i", 0.1647, 0, 0.5798], ["W", "4i", 0.4998, 0, 0.2558]], "relaxed_in": "r²SCAN", "starting_structure": "a calculated one from the Alexandria database"}, "ground_state": {"method": "r²SCAN", "program": "dft", "energy_above_hull_meV_per_atom": 24, "magnetic_order": "none"}, "notes_on_the_results": {"notes": ["By Löwdin's projections, Ta's d orbitals hold 4.13 electrons, and dxy + dx²−y² − (dxz + dyz)/2 − dz² is −0.01, with z along the axis of Vzz. These counts move charge from anions to cations, so they compare only between sites with like neighbours, and to about 0.03 electron. A positive imbalance makes Vzz more positive, but uneven p orbitals, which aren't counted, often outweigh it.", "At W1 and W2, a coarser mesh of k-points may change the gradient by up to a quarter, or by 0.04 × 10²¹ V/m² where it is small.", "Where the asymmetry is near 1, Vzz's sign and axis say little.", "The remaining notes are on the crystal's structure and ground state.", "The crystal lies 24 meV per atom above another structure of this formula, one from OQMD in space group I4/mmm."]}, "run_times": {"this_property": ["r²SCAN single point with electric field gradients, 2 runs (6 atoms): 21 s (1,920 k-points) and 30 s (3,888 k-points) on 16 vCPUs (Intel Xeon).", "r²SCAN single point (6 atoms, 972 k-points): 49 s on 4 vCPUs (Intel Xeon).", "Together these used 17 vCPU-minutes."]}}